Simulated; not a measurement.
{"formula": "CaTiO3", "space_group": "Pm-3m", "property": "relaxed structure and ground state", "method": {"name": "r²SCAN0", "program": "dft", "in_general": "The crystal is relaxed with density functional theory in a plane-wave PAW code, using r²SCAN0, a hybrid of r²SCAN with a quarter of exact exchange, with spin. DFT starts from a learned potential's guess (PET-MAD or PET-OMat) where that lies near the starting structure, and from the starting structure too where the guess goes far. A few collinear magnetic orders are tried wherever a moment survives, and the relaxation keeps the starting symmetry unless such an order lowers it. All this is at 0 K, for perfectly ordered crystals, without zero-point energy, spin–orbit coupling, a Hubbard U or long-range dispersion forces. Here r²SCAN relaxes each crystal first and searches its magnetic orders. r²SCAN0 then relaxes it again on a coarser k-mesh, and its energy is corrected to the usual mesh by the change that r²SCAN shows between the two. In HSE06, where we tested it, that leaves an error of about 2 meV per atom in an insulator, and up to 20 in a metal. Where both functionals give a crystal no moments and a gap of over 0.15 eV, and r²SCAN shows that the coarser mesh displaces its structure, that is corrected in the same way.", "caveats": ["r²SCAN0 is meant for wide gaps. In our tests, those that it put under 5 eV were 0.8 eV too wide on average."]}, "structure": {"cell": {"a": 3.827}, "sites": [["Ca", "1a", 0, 0, 0], ["Ti", "1b", 0.5, 0.5, 0.5], ["O", "3c", 0, 0.5, 0.5]], "relaxed_in": "r²SCAN0", "starting_structure": "a calculated one from the Materials Project", "before_relaxation": {"space_group": "Pm-3m", "cell": {"a": 3.889}, "sites": [["Ca", "1a", 0, 0, 0], ["Ti", "1b", 0.5, 0.5, 0.5], ["O", "3c", 0, 0.5, 0.5]]}}, "values": {"volume_Å3_per_atom": 11.21, "density_g_per_cm3": 4.03, "band_gap_eV": 4.53, "least_direct_gap_eV": 5.02, "magnetic_order": "none"}, "notes_on_the_results": {"notes": ["Relaxed CaTiO₃: space group Pm-3m, 5 atoms in the primitive cell, 11.21 Å³ per atom, 4.03 g/cm³", "Neighbours: Ca has 12 O at 2.71 Å [CaO₁₂ cuboctahedron]. Ti has 6 O at 1.91 Å [TiO₆ octahedron]. O has 2 Ti at 1.91 Å (180° apart) and 4 Ca at 2.71 Å. The shortest Ca–Ti distance is 3.31 Å, Ca–Ca 3.83 Å and Ti–Ti 3.83 Å.", "Formation energy: −3.446 eV per atom, from fcc Ca (space group Fm-3m), ω-Ti (space group P6/mmm; r²SCAN0 puts this form 25 meV per atom lower than hcp Ti) and O₂ molecules.", "Magnetism: no moments.", "r²SCAN had relaxed the crystal to 11.43 Å³ per atom.", "Band gap (r²SCAN0): 4.53 eV, indirect, from R to Γ. The least direct gap is 5.02 eV, at Γ. On this structure r²SCAN's gap is 2.37 eV, and its least direct gap is 2.83 eV. r²SCAN0 is meant for wide gaps. In our tests, those that it put under 5 eV were 0.8 eV too wide on average."], "on_the_method": {"caveats": ["At room temperature the crystal is orthorhombic, so a measurement may be of that form and not of this one."]}}, "run_times": {"this_calculation": ["r²SCAN single point, 4 runs (5 atoms): from 3 s (256 k-points, spin-polarised) to 7 s (5×5×5 k-mesh) on 4 vCPUs, summing to 22 s.", "r²SCAN relaxation (5 atoms, 256 k-points, 4 steps): 3 s on 4 vCPUs (AMD EPYC).", "r²SCAN0 relaxation (5 atoms, 5×5×5 k-mesh, 4 steps): 14 s on 16 vCPUs (Intel Xeon).", "r²SCAN single point with band energies, 2 runs (5 atoms, 256 k-points): 4 s (bands at 16 k-points) and 5 s (bands at 72 k-points) on 4 vCPUs (Intel Xeon).", "r²SCAN0 single point (5 atoms, 256 k-points): 5 s on 16 vCPUs (AMD EPYC).", "Together these used 7.3 vCPU-minutes."]}}